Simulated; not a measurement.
{"formula": "CuSO4·5H2O", "space_group": "P-1", "property": "relaxed structure and ground state", "method": {"name": "BLYP", "program": "dft", "in_general": "The crystal is relaxed with density functional theory in a plane-wave PAW code, using BLYP, a GGA functional, with spin. DFT starts from a learned potential's guess (PET-MAD or PET-OMat) where that lies near the starting structure, and from the starting structure too where the guess goes far. A few collinear magnetic orders are tried wherever a moment survives, and the relaxation keeps the starting symmetry unless such an order lowers it. All this is at 0 K, for perfectly ordered crystals, without zero-point energy, spin–orbit coupling, a Hubbard U or long-range dispersion forces."}, "values": {"volume_Å3_per_atom": 9.67, "density_g_per_cm3": 2.04, "formation_energy_eV_per_atom": -0.97, "band_gap_eV": 0.88, "least_direct_gap_eV": 0.89, "magnetic_order": "ferromagnetic", "net_spin_moment_μB_per_formula_unit": 1.0, "largest_atomic_spin_moment_μB": 0.68}, "structure": {"cell": {"a": 6.051, "b": 6.14, "c": 11.586, "alpha": 79.44, "beta": 81.79, "gamma": 74.76}, "sites": [["Cu", "1a", 0, 0, 0], ["Cu", "1g", 0, 0.5, 0.5], ["H", "2i", 0.0237, 0.2444, 0.6967], ["H", "2i", 0.1357, 0.2885, 0.0956], ["H", "2i", 0.1411, 0.6606, 0.8784], ["H", "2i", 0.2576, 0.771, 0.5032], ["H", "2i", 0.2463, 0.6212, 0.632], ["H", "2i", 0.349, 0.8582, 0.3134], ["H", "2i", 0.2837, 0.1945, 0.6295], ["H", "2i", 0.3769, 0.0647, 0.3688], ["H", "2i", 0.3144, 0.2013, 0.8717], ["H", "2i", 0.4098, 0.923, 0.8808], ["S", "2i", 0.4018, 0.4703, 0.2229], ["O", "2i", 0.0065, 0.7316, 0.931], ["O", "2i", 0.1583, 0.6927, 0.564], ["O", "2i", 0.1162, 0.2311, 0.6195], ["O", "2i", 0.2397, 0.7021, 0.2015], ["O", "2i", 0.2723, 0.0532, 0.8903], ["O", "2i", 0.3512, 0.3576, 0.3466], ["O", "2i", 0.3833, 0.3223, 0.1358], ["O", "2i", 0.413, 0.8948, 0.3788], ["O", "2i", 0.3533, 0.4996, 0.7923]], "relaxed_in": "BLYP", "starting_structure": "a calculated one from the Materials Project", "before_relaxation": {"space_group": "P-1", "cell": {"a": 5.971, "b": 6.057, "c": 10.837, "alpha": 77.61, "beta": 82.36, "gamma": 72.98}, "sites": [["Cu", "1a", 0, 0, 0], ["Cu", "1g", 0, 0.5, 0.5], ["H", "2i", 0.0646, 0.2029, 0.7028], ["H", "2i", 0.1204, 0.3038, 0.0991], ["H", "2i", 0.1644, 0.6391, 0.8808], ["H", "2i", 0.2358, 0.7827, 0.5094], ["H", "2i", 0.2543, 0.6005, 0.6419], ["H", "2i", 0.3062, 0.9056, 0.3048], ["H", "2i", 0.3226, 0.1673, 0.6273], ["H", "2i", 0.3368, 0.1042, 0.3695], ["H", "2i", 0.3431, 0.1832, 0.8766], ["H", "2i", 0.4307, 0.8949, 0.8927], ["S", "2i", 0.3771, 0.5081, 0.215], ["O", "2i", 0.0192, 0.7419, 0.9169], ["O", "2i", 0.1484, 0.6884, 0.5745], ["O", "2i", 0.1497, 0.2063, 0.6179], ["O", "2i", 0.2046, 0.7436, 0.1898], ["O", "2i", 0.2965, 0.0344, 0.9039], ["O", "2i", 0.3361, 0.3913, 0.3482], ["O", "2i", 0.3619, 0.3593, 0.1246], ["O", "2i", 0.3739, 0.93, 0.3772], ["O", "2i", 0.3785, 0.4588, 0.8023]]}}, "measured": ["Measured at an unlisted temperature: a = 5.986 Å, b = 6.141 Å, c = 10.736 Å, α = 77.33°, β = 82.27° and γ = 72.57° (Bacon and Titterton, Zeitschrift für Kristallographie, 1975; COD 9008253). The relaxed volume is 10.9% larger. In the measured cell, the relaxed fractional coordinates put the farthest atom 0.34 Å from its measured place."], "notes_on_the_results": {"notes": ["Relaxed CuSO₄·5H₂O: space group P-1, 42 atoms in the primitive cell, 9.67 Å³ per atom, 2.04 g/cm³", "Neighbours: Cu1 has 4 O (2 at 1.95 and 2 at 1.99 Å) [CuO₄ square]. Cu2 has 6 O (2 at 1.99, 2 at 2.00 and 2 at 2.64 Å). H1, H4, H7 and H9 have 1 O at 0.99 to 1.00 Å, and face 1 O at 1.77 to 1.95 Å (O–H···O 156 to 171°). H2, H3, H8 and H10 have 1 O at 1.00 Å, and face 1 O at 1.70 to 1.74 Å (O–H···O 170 to 178°). H5 and H6 have 1 O at 0.98 Å, and face 1 O at 2.00 to 2.02 Å (O–H···O 166°). S has 4 O (2 at 1.50, 1 at 1.51 and 1 at 1.52 Å). O1, O2, O3 and O5 have 2 H at 0.98 to 1.00 Å (108 to 112° apart) and 1 Cu at 1.95 to 2.00 Å. O4, O7 and O9 have 1 S at 1.50 to 1.52 Å. O6 has 1 S at 1.50 Å and 1 Cu at 2.64 Å (S–O–Cu 127°). O8 has 2 H at 0.98 and 1.00 Å (106° apart).", "The strongest bonds, judged by their lengths, form separate CuO₄H₈, SO₄ and H₂O groups, and the shortest contact between those is H–O at 1.70 Å. Between atoms other than H it is Cu–O at 2.64 Å.", "DFT ends in this structure both from the starting structure and from a learned potential's guess.", "Formation energy: −0.970 eV per atom, from fcc Cu (space group Fm-3m), H₂ molecules, orthorhombic S₈ (space group Fddd) and O₂ molecules.", "Magnetism: undecided, since the lowest states are too close to rank with confidence. One has opposed spins and no net moment, and the results here are for another, which is ferromagnetic, with a net moment of 1.00 μB per formula unit (μ₀M = 0.057 T). The moments within atomic spheres, whose radii are about 0.4 of each atom's shortest bond and so grow with it, are Cu1 0.68, Cu2 0.68, O1 0.03, O2 0.03, O3 0.03 μB.", "No state is clearly lower than this one, of those found from 18 collinear starts. On the structure relaxed from parallel spins, rougher runs with fewer k-points give the states these energies in meV per Cu, by the share of pairs that are opposed: none of Cu1–Cu2 at 6.04 Å, all of Cu1–Cu1 at 6.05 Å and all at 6.14 Å, −0.4; half of Cu1–Cu2 at 6.04 Å, all of Cu1–Cu1 at 6.05 Å and all at 6.14 Å, −0.4; all of Cu1–Cu2 at 6.04 Å, all of Cu1–Cu1 at 6.05 Å and all at 6.14 Å, −0.4; parallel, 0. With the full k-points, and relaxed only where that promised a gain, the best other state lies 0.4 meV per Cu lower. That is within these runs' error, and here parallel spins are shown. In the rougher runs, an opposed order at −0.4 meV per Cu has a gap in BLYP that is 0.05 eV wider than parallel spins'. The list leaves out further states, from −0.3 up.", "Band gap (BLYP): 0.88 eV, indirect, from the zone-boundary point k = (0, 0.5, 0.5) to the zone-boundary point k = (0.5, 0, 0.5). Both edges belong to the minority spin. The least direct gap within one spin is 0.89 eV, at the zone-boundary point k = (0.5, 0, 0). Here k is in the reciprocal axes of the conventional cell."]}, "run_times": {"this_calculation": ["The learned potential PET-MAD, first guess at the structure, which DFT may not use (42 atoms): 33 s on 4 vCPUs (AMD EPYC).", "BLYP single point, 26 runs: from 5 s (42 atoms, 32 k-points, light settings) to 35 s (42 atoms, 128 k-points, spin-polarised) on 16 vCPUs, summing to 5.2 min.", "BLYP relaxation, 10 runs (spin-polarised): from 8 s (42 atoms, 24 k-points, 2 steps) to 1.7 min (84 atoms, 24 k-points, 2 steps) on 16 vCPUs, summing to 7.2 min.", "BLYP single point with band energies, 2 runs (42 atoms, 108 k-points, spin-polarised): 90 s (bands at 60 k-points) and 3.3 min (bands at 209 k-points) on 16 vCPUs (AMD EPYC).", "Together these used 4.6 vCPU-hours."]}}